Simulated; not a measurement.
{"formula": "Mn3PaO6", "space_group": "P1", "property": "band gap", "method": {"name": "HSE06, without phonons or spin–orbit coupling, but for the values that name the coupling", "program": "dft", "known_error": "In our tests on 44 magnetic insulators of 3d metals, HSE06 missed the measured gap, mostly an edge of absorption, by 0.7 eV on average, and was usually too wide."}, "notes": ["Whether the gap is direct is judged in the zone of the magnetic cell, which is twice as large as the crystal's primitive cell and folds its bands.", "Excitations within a partly filled d shell can absorb light far below this gap.", "That is with the moments along c, and is only an estimate, since a magnet's band edges may be other states in the two methods.", "The remaining notes are on the crystal's structure and ground state.", "Few compounds of Pa have been made, so a missing competing phase is likelier than usual.", "r²SCAN+U can choose the wrong magnetic order, or give one to a crystal that really has none.", "With a U, an order of the d orbitals can distort a crystal far more than it really does."], "caution": "The crystal's structure or ground state is in some doubt; see the notes after the results.", "structure": {"cell": {"a": 5.359, "b": 5.46, "c": 5.684, "alpha": 61.67, "beta": 89.15, "gamma": 61.54}, "sites": [["Mn", "1a", 0, 0, 0], ["Mn", "1a", 0.211, 0.5667, 0.631], ["Mn", "1a", 0.4804, 0.0182, 0.4623], ["Pa", "1a", 0.6997, 0.5906, 0.1043], ["O", "1a", 0.1046, 0.1003, 0.2606], ["O", "1a", 0.2781, 0.0831, 0.8042], ["O", "1a", 0.405, 0.4776, 0.3124], ["O", "1a", 0.6069, 0.5055, 0.7917], ["O", "1a", 0.801, 0.8267, 0.2762], ["O", "1a", 0.9073, 0.8194, 0.8115]], "relaxed_in": "r²SCAN+U (U = 1.7 eV on Mn)", "starting_structure": "a calculated one from the Alexandria database"}, "values": {"band_gap_eV": 2.52, "gap_type": "indirect", "least_direct_gap_eV": 2.62, "band_gap_with_spin_orbit_eV": 2.5, "sizes_of_the_largest_moments_within_atomic_spheres_μB": {"Mn": 4.22}}, "ground_state": {"method": "r²SCAN+U", "program": "dft", "energy_above_hull_meV_per_atom": 86, "band_gap_eV": 1.34, "band_gap_with_spin_orbit_eV": 1.31, "magnetic_order": "antiferromagnetic"}, "notes_on_the_results": {"notes": ["The gap with spin–orbit coupling is HSE06's, less the 0.02 eV that the coupling takes from the gap in r²SCAN+U on this structure.", "The remaining notes are on the crystal's structure and ground state.", "The crystal's relaxation began in space group R3 with 10 atoms in the primitive cell, and didn't keep that symmetry.", "Against the structure on which the magnetic orders were first compared, the lowest one's relaxation strains the crystal by up to 3.7% and shifts atoms by up to 0.16 Å."]}, "run_times": {"this_property": ["HSE06 single point with band energies (20 atoms, 36 k-points, bands at 8 k-points, spin-polarised): 10 min on 16 vCPUs (Intel Xeon)."]}}